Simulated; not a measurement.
{"formula": "Ba(BF4)3", "space_group": "P6_3/m", "property": "surface energy and work function", "of": {"face": "(1 1 -2 0)", "termination": "F, with 2 F at 0.95 Å, half a plane of B at 1.20 Å, F at 1.35 Å, 2 F at 1.93 Å, BF2 at 2.14 Å and BF at 2.65 Å beneath it as cut"}, "method": {"name": "r²SCAN on a slab", "program": "dft", "known_error": "In our r²SCAN tests on four faces of Fe and Ni, work functions were 0.25 to 1.0 eV too low, and Fe's mean surface energy matched measurement; other magnets' are untested."}, "notes": ["The slab was started in the crystal's magnetic order, and no other was tried at the face.", "The surface stress is rough: in our test on one face of a metal, it went from 0.8 to 1.9 N/m with the mesh and the thickness.", "The cut isn't flat, but goes round some atoms.", "The cut breaks 3.8 Ba–F (2.67 Å) bonds per nm², for the two new faces together.", "The slab is bare and stoichiometric. A learned potential (PET-OMat) chose its cut and starting positions, from which r²SCAN relaxed it, with its middle held. A reconstruction may have been missed, and no other thickness was tried.", "The remaining notes are on the crystal's structure and ground state.", "r²SCAN can give a metal moments that are too large, or that the real one lacks, and can choose the wrong order."], "caution": "Some of these results are doubtful; see the notes after them.", "structure": {"cell": {"a": 9.37, "c": 6.463}, "sites": [["Ba", "2c", "1/3", "2/3", 0.25], ["B", "6h", 0.3957, 0.1012, 0.25], ["F", "6h", 0.0073, 0.4645, 0.25], ["F", "6h", 0.225, 0.0154, 0.25], ["F", "12i", 0.2014, 0.7499, 0.573]], "relaxed_in": "r²SCAN", "starting_structure": "a calculated one from the Alexandria database", "slab": {"atoms": 96, "thickness_A": 14.1, "surface_cell": {"a": 6.46, "b": 16.23, "gamma": 90.0}}}, "values": {"surface_energy_J_per_m2": 0.084, "work_function_eV": 10.04, "tensile_surface_stress_averaged_over_directions_N_per_m": 0.2, "outer_atoms_move_out_from_slab_middle_A": {"F": -1.2}}, "ground_state": {"method": "r²SCAN", "program": "dft", "energy_above_hull_meV_per_atom": 65, "magnetic_order": "ferromagnetic", "kind_of_order_is_decided_in_this_method": false}, "notes_on_the_results": {"notes": ["The work function lies outside the usual range, so it may be wrong.", "Relaxing moves F atoms by up to 2.1 Å, so the values are of a face that has rearranged, and may no longer end as it was cut.", "The surface energy is so low that long-range dispersion forces, which r²SCAN lacks, may add much to it.", "The atoms of so soft a crystal can stay where the learned potential left them, with forces under the limit, so the outer atoms' moves are unsure.", "The remaining notes are on the crystal's structure and ground state.", "The magnetic order is undecided, since a rougher run with opposed spins, which are slight within the atomic spheres, ended near or below parallel spins and wasn't followed up.", "The ground state's Fermi level lies less than 0.1 eV below a gap of about 9.3 eV, with 2 holes between them for every 32 atoms. The crystal's carriers and moments are those of holes in its anions' p bands. A functional without exact exchange spreads such holes too far, and so can a hybrid on the same symmetric structure. A real crystal would probably trap them, on single anions or in bonds between two, and not be a magnetic metal."]}, "run_times": {"this_property": ["The learned potential PET-OMat, first guess at the structure, which DFT may not use (32 atoms): 13 s on 4 vCPUs (AMD EPYC).", "The learned potential PET-OMat, screening and relaxations of candidate slabs, 4 runs: from 4.0 min (at most 96 atoms, 1 face) to 13 min (at most 200 atoms, 7 faces) on 16 vCPUs (AMD EPYC), summing to 28 min.", "r²SCAN relaxation in a fixed cell, 5 runs (spin-polarised, cell with vacuum): from 9.4 min (64 atoms, 24 k-points, 22 steps) to 25 min (96 atoms, 16 k-points, 19 steps) on 16 vCPUs (Intel Xeon), summing to 79 min.", "r²SCAN single point, 8 runs (spin-polarised): from 2.2 min (32 atoms, 432 k-points) to 12 min (64 atoms, 54 k-points, cell with vacuum) on 16 vCPUs (Intel Xeon), summing to 46 min.", "Together these used 41 vCPU-hours.", "These runs were for 5 cuts of its faces together."]}}